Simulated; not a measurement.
{"formula": "Mg2ZnAl3", "space_group": "R-3m", "property": "electric field gradients and quadrupole couplings", "method": {"name": "r²SCAN", "program": "dft", "known_error": "In our tests on 74 crystals, 83 quadrupole couplings of various elements lay typically 10% from the measured ones, and within 25% four times in five, though small ones can be far off."}, "notes": ["The gradients are for atoms at rest. Vzz is the tensor's principal value of largest size. A coupling is the size of eQVzz/h, for the isotope's tabulated quadrupole moment Q (Stone, IAEA, INDC(NDS)-0833, 2021)."], "caution": "Some of these results are doubtful; see the notes after them.", "structure": {"cell": {"a": 5.417, "c": 12.649}, "sites": [["Mg", "6c", 0, 0, 0.3759], ["Zn", "3a", 0, 0, 0], ["Al", "9d", 0.5, 0, 0.5]], "relaxed_in": "r²SCAN", "starting_structure": "a calculated one from the Alexandria database"}, "values": {"sites": {"Mg": {"Vzz_1e21_V_per_m2": -0.37, "asymmetry": 0.0, "isotope": "25Mg", "quadrupole_coupling_size_MHz": 1.79, "highest_NQR_line_MHz": 0.538}, "Zn": {"Vzz_1e21_V_per_m2": -1.98, "asymmetry": 0.0, "isotope": "67Zn", "quadrupole_coupling_size_MHz": 5.84, "highest_NQR_line_MHz": 1.75}, "Al": {"Vzz_1e21_V_per_m2": -0.38, "asymmetry": 0.29, "Vzz_axis": "at right angles to c", "isotope": "27Al", "quadrupole_coupling_size_MHz": 1.33, "highest_NQR_line_MHz": 0.394}}}, "ground_state": {"method": "r²SCAN", "program": "dft", "energy_above_hull_meV_per_atom": 24, "magnetic_order": "none"}, "notes_on_the_results": {"notes": ["At Al, a coarser mesh of k-points changes the gradient by 8%.", "By Löwdin's projections, Al's p orbital along the axis of Vzz holds 0.78 electrons, and the two across it 1.05 each on average. These counts move charge from anions to cations, so they compare only between sites with like neighbours, and to about 0.03 electron. In our tests such counts followed large changes of a gradient, but not always those of about 10%.", "At Mg and Zn, a coarser mesh of k-points may change the gradient by up to a quarter, or by 0.04 × 10²¹ V/m² where it is small."]}, "run_times": {"this_property": ["r²SCAN single point with electric field gradients (6 atoms, 16×16×16 k-mesh): 8 s on 16 vCPUs (AMD EPYC).", "r²SCAN single point with electric field gradients (6 atoms, 12×12×12 k-mesh): 11 s on 4 vCPUs (AMD EPYC).", "r²SCAN single point (6 atoms, 1,024 k-points): 10 s on 4 vCPUs (AMD EPYC).", "Together these used 3.5 vCPU-minutes."]}}